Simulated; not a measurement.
{"formula": "NaTl3MnCl6", "space_group": "R-3c", "property": "band gap", "method": {"name": "HSE06, without phonons or spin–orbit coupling, but for the values that name the coupling", "program": "dft", "known_error": "In our tests on 44 magnetic insulators of 3d metals, HSE06 missed the measured gap, mostly an edge of absorption, by 0.7 eV on average, and was usually too wide."}, "notes": ["Excitations within a partly filled d shell can absorb light far below this gap.", "That is with the moments along c, and is only an estimate, since a magnet's band edges may be other states in the two methods.", "Coordinates of k are in the reciprocal axes of the conventional cell.", "The remaining notes are on the crystal's structure and ground state.", "r²SCAN+U+rVV10 can choose the wrong magnetic order, or give one to a crystal that really has none."], "caution": "The crystal's structure or ground state is in some doubt; see the notes after the results.", "structure": {"cell": {"a": 12.15, "c": 13.822}, "sites": [["Na", "6a", 0, 0, 0.25], ["Tl", "18e", 0.3778, 0, 0.25], ["Mn", "6b", 0, 0, 0], ["Cl", "36f", 0.0278, 0.1797, 0.389]], "relaxed_in": "r²SCAN+U+rVV10 (U = 1.7 eV on Mn)", "starting_structure": "a guess, made by putting other elements into another crystal's structure, and relaxing or resizing it with learned potentials"}, "values": {"band_gap_eV": 4.51, "gap_type": "direct", "valence_top_at": "zone-boundary point k = (0, 1, 0.5)", "conduction_bottom_at": "zone-boundary point k = (0, 1, 0.5)", "least_direct_gap_eV": 4.51, "band_gap_with_spin_orbit_eV": 4.31, "sizes_of_the_largest_moments_within_atomic_spheres_μB": {"Mn": 4.5}}, "ground_state": {"method": "r²SCAN+U+rVV10", "program": "dft", "energy_above_hull_meV_per_atom": 6, "band_gap_eV": 3.82, "band_gap_with_spin_orbit_eV": 3.62, "magnetic_order": "antiferromagnetic", "kind_of_order_is_decided_in_this_method": false}, "notes_on_the_results": {"notes": ["The gap with spin–orbit coupling is HSE06's, less the 0.20 eV that the coupling takes from the gap in r²SCAN+U+rVV10 on this structure.", "The remaining notes are on the crystal's structure and ground state.", "The magnetic order is undecided, since the lowest states are too close to rank with confidence.", "The gap depends on the order: in r²SCAN+U+rVV10 and on the same k-points, another state, with a net moment of 5.0 μB per formula unit, has a gap that is 0.09 eV narrower."]}, "run_times": {"this_property": ["HSE06 single point with band energies (22 atoms, 3×3×3 k-mesh, bands at 3 k-points, spin-polarised): 95 s on 32 vCPUs (Intel Xeon)."]}}